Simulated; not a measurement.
{"material": "amorphous SiO₂/largely crystalline HfO₂ with an oxide layer of 75% Sn and 25% Mo", "family": "dipole layers between amorphous silica and largely crystalline hafnia", "design": {"dopant": "Sn", "codopant": "Mo", "share": 25}, "added_cations_1e14_per_cm2": {"Mo": 1.81, "Sn": 5.44}, "method": "Learned potentials made this structure. NEP89 quenched the two films, and PET-MAD relaxed them, and then, with every mass set to 25 u, melted the middle of the stack at 5000 K, held it at 3200 K for 4.5 ps, cooled it to 1400 K in 9 ps and then to 100 K, and relaxed it. r²SCAN at 500 eV (PAW, Γ point, dipole correction) then relaxed it for up to 12 steps, towards 0.12 eV/Å. Atoms tagged 0 stayed where the potentials put them, and those tagged 2 moved as one body. The undoped stacks' and crystalline oxides' values were calculated beforehand in the DFT code, with the same PAW files. A threshold shift is the vacuum step of a blank, which is the same stack with a layer of HfO₂, less this stack's.", "check_against_measurements": "This method missed its check: for six elements, differences between mean shifts were 0.32 V off, where 0.25 was allowed and predicting no change gives 0.44. That supports a large change's direction, and not its size. The other quantities are unchecked. No measured shift was compared for Mo. No measured shift was compared for Sn.", "limits": "There is no silicon channel, gate metal or fixed charge, and the layer was put at the interface by hand. The potentials have no explicit long-range electrostatics. PET-MAD's energies favour large dipoles more than r²SCAN's do, so it probably exaggerates differences between layers. The slab's free faces can set its gap. The melt's height is fixed by an assumed volume for each oxide, which the added thickness mostly repeats.", "note": "This is one small glass. Its step scatters from glass to glass by 0.6 to 1.2 V, depending on the layer, so only the mean of many is a prediction. A state's shares are as the DFT code divides it among the atoms, and another division would give other shares.", "zero_of_the_shifts": "The blank only adds HfO₂ to HfO₂, which should shift nothing, yet its vacuum step lies 0.26 ± 0.05 V from that of the stack with no layer, for an unknown cause. So the zero of these shifts is unsure by about that much, and those from the blank were mostly more negative than the measured ones. This layer's mean shift is negative from the blank and positive from the stack with no layer, so the calculation doesn't show which way it moves a threshold.", "threshold_shift_of_all_cells_V": {"mean": -0.128, "standard_error": 0.074, "cells": 120, "mean_from_the_stack_with_no_layer": 0.146}, "r2SCAN": {"vacuum_step_hafnia_less_silica_eV": -1.155, "slab_gap_eV": 3.03, "highest_filled_state_shares": {"O": 0.96, "Si": 0.0, "Hf": 0.04, "Sn": 0.0, "Mo": 0.0}, "lowest_empty_state_shares": {"O": 0.53, "Si": 0.01, "Hf": 0.03, "Sn": 0.29, "Mo": 0.14}, "threshold_shift_V": -0.196, "largest_force_left_eV_per_angstrom": 0.075, "dopants": {"Mo": {"effective_coordination_number": 4.06, "oxygen_bond_angstrom": 1.8, "share_of_its_oxygens_on_Si": 0.0, "share_of_its_oxygens_on_Hf": 0.67}, "Sn": {"effective_coordination_number": 4.98, "oxygen_bond_angstrom": 2.026, "share_of_its_oxygens_on_Si": 0.27, "share_of_its_oxygens_on_Hf": 0.5}}, "Si_O_Si_bridges": 45, "oxygens_on_one_Si": 6, "O_O_bonds": 0}, "structure_from_the_learned_potentials": {"cell_angstrom": [10.5, 10.5, 30.0], "elements": "O O O O Si O O Si O Si O Si O O O O O Si Si O O Si Si Si O Si O O O Si O O O Si Si O O O Si O Si O O Si O Si O O Si O O O O O Si O O O O O O Si O Si Si O O O Si O O Si O O Hf O O O O O Hf O Hf Hf O O O Hf Hf O Hf Hf O O Hf Hf O O O O O O O O O Hf O O Hf Hf O O O O O O O Hf O O O Hf Hf Hf O Hf Hf O O O Hf O O O Hf O O O Hf O Hf O Hf O O Sn O O O O Sn O O O O Sn O Sn O Sn O Mo O Sn O O O Mo O O", "tags": "11101010110011101010101001111111010100000111000000000001100111001111000111221212221211212222211111112212122121221211212111211122221221122111212211111111111111111111111111", "positions_angstrom": [[1.239, 5.344, 12.503], [7.83, 8.323, 9.995], [10.01, 2.03, 12.427], [5.884, 2.443, 5.768], [1.026, 1.78, 11.908], [0.564, 1.267, 5.683], [7.409, 2.261, 12.439], [8.22, 1.629, 8.568], [8.635, 5.917, 9.553], [4.309, 5.06, 10.551], [4.979, 0.571, 7.534], [3.121, 4.092, 7.951], [6.941, 3.935, 15.873], [0.605, 9.32, 9.99], [1.01, 8.079, 12.315], [8.508, 2.124, 5.529], [8.528, 1.864, 10.109], [9.2, 8.319, 6.145], [1.455, 8.127, 9.307], [8.0, 7.351, 5.539], [5.717, 1.226, 9.826], [5.835, 0.018, 8.787], [7.882, 9.046, 11.495], [1.862, 1.843, 9.045], [3.276, 1.653, 5.899], [4.378, 7.822, 9.303], [4.861, 1.662, 12.094], [3.227, 4.952, 9.347], [6.953, 5.541, 11.697], [0.633, 6.594, 11.704], [9.516, 6.53, 11.88], [0.999, 6.74, 10.076], [7.012, 6.582, 7.816], [8.464, 5.55, 11.133], [3.934, 6.487, 6.438], [2.984, 8.382, 9.819], [9.583, 1.3, 7.765], [5.411, 6.386, 5.744], [4.66, 1.943, 6.718], [0.157, 7.94, 5.496], [6.974, 6.236, 6.215], [1.299, 0.194, 12.184], [3.238, 1.86, 9.922], [8.741, 2.533, 11.563], [1.915, 0.639, 7.954], [9.534, 1.0, 6.162], [1.792, 3.168, 8.083], [2.84, 7.321, 5.579], [8.152, 7.243, 8.777], [7.395, 0.229, 8.38], [2.162, 9.77, 5.693], [4.149, 7.168, 7.88], [7.429, 4.682, 5.897], [3.195, 5.057, 6.663], [1.643, 8.293, 6.076], [6.087, 0.808, 14.11], [4.962, 6.617, 10.307], [9.048, 9.944, 5.894], [7.467, 2.858, 7.81], [9.027, 4.072, 11.304], [5.16, 3.701, 10.422], [6.323, 1.049, 12.529], [4.41, 3.12, 7.807], [1.981, 0.748, 6.308], [4.67, 2.158, 10.564], [0.818, 1.918, 10.263], [5.415, 9.044, 9.232], [2.167, 2.691, 12.605], [7.337, 3.072, 6.202], [9.196, 7.953, 7.748], [1.437, 8.235, 7.673], [0.447, 9.444, 11.62], [6.033, 0.626, 19.179], [3.898, 9.232, 18.569], [2.16, 0.44, 24.076], [0.408, 6.838, 24.5], [7.36, 3.308, 20.856], [2.164, 9.687, 22.492], [5.414, 6.388, 14.338], [5.661, 9.694, 22.488], [9.159, 0.441, 24.074], [5.661, 7.167, 22.689], [9.484, 9.792, 20.4], [5.66, 0.444, 24.072], [4.336, 5.568, 19.968], [1.86, 3.888, 15.456], [5.66, 1.917, 22.682], [3.276, 3.244, 17.24], [7.412, 8.281, 22.972], [7.411, 4.398, 24.445], [5.66, 5.693, 24.077], [0.412, 3.026, 22.974], [3.912, 4.398, 24.449], [4.151, 1.413, 16.448], [5.444, 9.492, 20.312], [2.011, 1.969, 20.036], [8.295, 3.654, 18.512], [3.411, 0.502, 20.365], [0.353, 5.733, 20.334], [2.367, 7.02, 19.535], [0.41, 4.396, 24.445], [9.161, 7.162, 22.679], [1.368, 9.284, 18.368], [7.414, 6.841, 24.499], [7.451, 9.032, 20.682], [7.411, 3.03, 22.971], [2.16, 7.159, 22.686], [9.374, 5.804, 18.306], [3.909, 8.279, 22.976], [9.054, 4.539, 20.25], [7.411, 9.648, 24.447], [0.409, 9.646, 24.443], [0.546, 3.201, 20.851], [2.161, 1.909, 22.684], [3.708, 3.192, 20.872], [4.344, 8.257, 12.871], [3.908, 6.839, 24.504], [5.484, 3.931, 20.155], [9.162, 1.912, 22.684], [6.979, 6.007, 17.311], [9.49, 5.646, 15.706], [2.286, 5.07, 20.468], [3.91, 3.03, 22.974], [0.405, 7.189, 18.832], [3.913, 8.409, 20.982], [2.248, 9.361, 20.261], [2.16, 5.69, 24.077], [5.66, 4.445, 22.49], [3.91, 1.589, 24.5], [3.912, 9.648, 24.449], [2.803, 10.257, 17.261], [7.409, 1.591, 24.498], [9.158, 9.69, 22.489], [2.147, 1.582, 18.009], [5.69, 2.146, 15.45], [9.161, 4.439, 22.488], [0.41, 1.588, 24.503], [9.28, 8.392, 18.914], [7.631, 7.192, 18.808], [3.867, 5.277, 17.235], [9.16, 5.692, 24.071], [2.543, 6.273, 14.562], [0.411, 8.276, 22.971], [2.163, 4.438, 22.493], [7.21, 1.453, 16.628], [2.726, 4.375, 13.532], [8.871, 0.66, 18.954], [2.784, 9.38, 15.524], [5.759, 7.764, 19.226], [0.434, 8.406, 20.839], [4.055, 7.038, 18.403], [4.985, 3.225, 18.37], [2.186, 3.898, 18.872], [0.713, 0.442, 20.429], [6.853, 10.313, 11.633], [3.784, 7.885, 14.723], [7.647, 5.93, 20.318], [0.96, 5.657, 15.67], [7.355, 8.057, 12.631], [5.773, 6.918, 12.468], [7.296, 9.258, 17.514], [7.376, 0.401, 18.031], [4.452, 3.76, 15.039], [5.501, 5.484, 16.052], [3.987, 5.228, 12.137], [1.328, 6.831, 17.126], [9.352, 9.623, 11.844], [8.565, 4.394, 16.863], [4.713, 7.504, 16.503], [9.562, 3.146, 16.337]]}, "structure_after_r2SCAN": {"cell_angstrom": [10.5, 10.5, 30.0], "elements": "O O O O Si O O Si O Si O Si O O O O O Si Si O O Si Si Si O Si O O O Si O O O Si Si O O O Si O Si O O Si O Si O O Si O O O O O Si O O O O O O Si O Si Si O O O Si O O Si O O Hf O O O O O Hf O Hf Hf O O O Hf Hf O Hf Hf O O Hf Hf O O O O O O O O O Hf O O Hf Hf O O O O O O O Hf O O O Hf Hf Hf O Hf Hf O O O Hf O O O Hf O O O Hf O Hf O Hf O O Sn O O O O Sn O O O O Sn O Sn O Sn O Mo O Sn O O O Mo O O", "tags": "11101010110011101010101001111111010100000111000000000001100111001111000111221212221211212222211111112212122121221211212111211122221221122111212211111111111111111111111111", "positions_angstrom": [[1.071, 5.259, 12.404], [7.815, 8.303, 9.998], [9.988, 2.008, 12.408], [5.884, 2.443, 5.768], [0.99, 1.732, 11.874], [0.564, 1.267, 5.683], [7.392, 2.205, 12.452], [8.22, 1.629, 8.568], [8.616, 5.897, 9.538], [4.281, 5.069, 10.521], [4.979, 0.571, 7.534], [3.121, 4.092, 7.951], [6.62, 3.923, 15.58], [0.575, 9.302, 9.978], [0.989, 8.029, 12.281], [8.508, 2.124, 5.529], [8.511, 1.877, 10.11], [9.2, 8.319, 6.145], [1.436, 8.121, 9.293], [8.0, 7.351, 5.539], [5.705, 1.237, 9.814], [5.835, 0.018, 8.787], [7.876, 9.035, 11.489], [1.862, 1.843, 9.045], [3.276, 1.653, 5.899], [4.356, 7.832, 9.297], [4.859, 1.684, 12.08], [3.21, 4.97, 9.32], [6.899, 5.58, 11.667], [0.56, 6.569, 11.634], [9.447, 6.568, 11.835], [0.952, 6.726, 10.022], [7.012, 6.582, 7.816], [8.409, 5.549, 11.118], [3.934, 6.487, 6.438], [2.959, 8.372, 9.821], [9.583, 1.3, 7.765], [5.411, 6.386, 5.744], [4.66, 1.943, 6.718], [0.157, 7.94, 5.496], [6.974, 6.236, 6.215], [1.276, 0.154, 12.173], [3.228, 1.885, 9.927], [8.71, 2.525, 11.574], [1.915, 0.639, 7.954], [9.534, 1.0, 6.162], [1.792, 3.168, 8.083], [2.84, 7.321, 5.579], [8.152, 7.243, 8.777], [7.395, 0.229, 8.38], [2.162, 9.77, 5.693], [4.149, 7.168, 7.88], [7.429, 4.682, 5.897], [3.195, 5.057, 6.663], [1.643, 8.293, 6.076], [6.005, 0.69, 14.047], [4.942, 6.627, 10.293], [9.048, 9.944, 5.894], [7.467, 2.858, 7.81], [8.957, 4.076, 11.354], [5.158, 3.723, 10.399], [6.301, 0.999, 12.494], [4.41, 3.12, 7.807], [1.981, 0.748, 6.308], [4.666, 2.181, 10.548], [0.791, 1.866, 10.235], [5.399, 9.05, 9.235], [2.143, 2.634, 12.535], [7.337, 3.072, 6.202], [9.196, 7.953, 7.748], [1.437, 8.235, 7.673], [0.427, 9.411, 11.606], [5.642, 0.692, 19.129], [3.586, 9.189, 18.273], [1.763, 0.336, 23.758], [0.01, 6.735, 24.182], [6.983, 3.224, 20.525], [1.766, 9.583, 22.173], [5.202, 6.372, 14.158], [5.264, 9.59, 22.17], [8.762, 0.338, 23.756], [5.263, 7.063, 22.371], [9.107, 9.716, 20.102], [5.263, 0.34, 23.754], [3.942, 5.478, 19.693], [1.564, 3.902, 15.26], [5.263, 1.813, 22.364], [2.89, 3.21, 16.949], [7.014, 8.177, 22.654], [7.014, 4.295, 24.127], [5.263, 5.59, 23.758], [0.015, 2.923, 22.656], [3.514, 4.294, 24.13], [3.813, 1.389, 16.159], [5.07, 9.381, 19.985], [1.597, 1.898, 19.712], [8.033, 3.615, 18.189], [2.975, 0.45, 20.021], [-0.014, 5.663, 19.997], [1.991, 6.963, 19.232], [0.013, 4.293, 24.127], [8.764, 7.058, 22.361], [1.032, 9.236, 18.056], [7.016, 6.737, 24.18], [7.073, 8.884, 20.364], [7.014, 2.927, 22.653], [1.763, 7.056, 22.367], [9.044, 5.798, 17.932], [3.512, 8.175, 22.657], [8.724, 4.43, 19.961], [7.014, 9.545, 24.128], [0.012, 9.542, 24.124], [0.11, 3.121, 20.531], [1.763, 1.806, 22.366], [3.308, 3.098, 20.555], [4.282, 8.323, 12.706], [3.511, 6.736, 24.186], [5.092, 3.832, 19.858], [8.764, 1.809, 22.366], [6.674, 5.964, 17.048], [9.202, 5.615, 15.343], [1.915, 5.008, 20.167], [3.513, 2.926, 22.655], [0.035, 7.141, 18.498], [3.528, 8.341, 20.67], [1.859, 9.293, 19.964], [1.763, 5.586, 23.759], [5.263, 4.341, 22.172], [3.513, 1.486, 24.182], [3.515, 9.544, 24.131], [2.465, 10.216, 16.984], [7.012, 1.487, 24.179], [8.761, 9.586, 22.17], [1.775, 1.534, 17.69], [5.388, 2.114, 15.224], [8.764, 4.335, 22.169], [0.013, 1.484, 24.185], [8.925, 8.374, 18.573], [7.28, 7.156, 18.563], [3.513, 5.24, 16.964], [8.763, 5.589, 23.753], [2.351, 6.266, 14.362], [0.014, 8.172, 22.653], [1.766, 4.335, 22.174], [6.809, 1.538, 16.523], [2.606, 4.348, 13.414], [8.486, 0.668, 18.771], [2.482, 9.353, 15.238], [5.374, 7.618, 18.958], [0.046, 8.318, 20.518], [3.672, 6.97, 18.123], [4.653, 3.213, 18.034], [1.792, 3.839, 18.569], [0.314, 0.364, 20.124], [6.834, 10.292, 11.565], [3.551, 7.895, 14.485], [7.36, 5.867, 20.025], [0.662, 5.684, 15.327], [7.332, 8.088, 12.656], [5.741, 6.995, 12.396], [6.794, 9.345, 17.398], [6.944, 0.478, 17.921], [4.149, 3.757, 14.795], [5.187, 5.434, 15.846], [3.849, 5.218, 12.054], [1.025, 6.812, 16.82], [9.34, 9.603, 11.851], [8.268, 4.39, 16.546], [4.406, 7.462, 16.272], [9.22, 3.125, 15.983]]}, "run_times": ["melt and quench of 2 cells with the learned potential PET-MAD, 64 runs (170 atoms): 3,435 to 5,877 s each on 4 vCPUs (AMD EPYC, Intel Xeon).", "r²SCAN relaxation, 128 runs (170 atoms): 149 to 1,060 s each on 16 vCPUs (AMD EPYC, Intel Xeon).", "HSE06 single point, 3 runs (170 atoms): 478 to 799 s each on 16 vCPUs (AMD EPYC, Intel Xeon)."]}